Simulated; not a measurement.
{"formula": "HfO2", "space_group": "Pbca", "property": "lattice thermal conductivity", "of": {"temperature_K": 600}, "method": {"name": "the phonons' Boltzmann equation with three-phonon, four-phonon and isotope scattering, and wave-like tunnelling between branches, on forces from r²SCAN", "program": "The DFT code, phono3py 4.13 and FourPhonon 1.3, with our own scripts for the force constants", "known_error": "In our test of r²SCAN near 300 K on 44 crystals that are bonded in three dimensions, it lay typically 13% above single crystals' measured values and 50% above polycrystals', and one in ten was off by a factor of 2."}, "notes": ["The conductivity is a mean over directions, for the perfect lattice as it is at 0 K, whether or not that survives to this temperature.", "The force constants were fitted to the forces in 58 randomly displaced supercells, with Born charges found by perturbation theory with r²SCAN.", "The strongest bonds set the cubic forces' share, which says little of a loosely held atom.", "The carriers' medians are weighted by the heat that each mode carries, and that of the free path needn't be the product of the other two. These medians follow whichever modes still carry the heat, so more scattering can raise them.", "Branches are counted from the lowest at each wavevector.", "The phonons' mesh has 245 wavevectors, and a listed mode's share of the heat is that of all its equivalent wavevectors together. The modes nearest Γ also stand for the longer waves that the mesh misses, so their shares, and those of the lowest frequencies, depend on the mesh.", "Tunnelling between branches is in the conductivity, and is left out of the shares of the heat and of the medians.", "The grains' walls are taken to scatter every phonon. The values by axis within one grain have the bulk crystal's tunnelling.", "Wavevectors q are in the reciprocal axes of the conventional cell.", "The values leave out spin–orbit coupling.", "The remaining notes are on the crystal's structure and ground state.", "A crystal with this formula and space group has been made, but this one began from another, predicted structure, and needn't have the same arrangement of atoms.", "The gap in r²SCAN is typically 20 to 30% too narrow, by our tests."], "structure": {"cell": {"a": 5.162, "b": 5.293, "c": 10.143}, "sites": [["Hf", "8c", 0.041, 0.1575, 0.138], ["O", "8c", 0.1716, 0.6642, 0.5329], ["O", "8c", 0.2471, 0.5878, 0.7761]], "relaxed_in": "r²SCAN", "starting_structure": "a calculated one from the Materials Project"}, "values": {"conductivity_W_per_m_K": 5.4, "conductivity_by_axis_W_per_m_K": {"a": 5.9, "b": 5.4, "c": 4.8}, "isotopically_pure_conductivity_W_per_m_K": 5.4, "conductivity_in_100_nm_grains_W_per_m_K": 4.4, "conductivity_by_axis_within_one_100_nm_grain_W_per_m_K": {"a": 4.9, "b": 4.5, "c": 3.6}, "frequency_below_which_heat_is_carried_in_100_nm_grains_cm-1": {"50%": 91, "90%": 404}, "percent_of_heat_by_the_lowest_three_branches_in_100_nm_grains": 47, "lattice_thermal_diffusivity_mm2_per_s": 1.6, "isochoric_heat_capacity_MJ_per_m3_K": 3.31, "heat_carriers": {"median_free_path_nm": 16, "median_speed_km_per_s": 2.9, "median_lifetime_ps": 5.2, "percent_of_heat_capacity_that_carries_half_the_heat": 1.4}, "frequency_below_which_heat_is_carried_cm-1": {"50%": 77, "90%": 364}, "percent_of_heat_by_frequency_cm-1": {"0 to 50": 27, "50 to 100": 35, "100 to 150": 12, "150 to 200": 9, "200 to 250": 2, "250 to 300": 2, "300 to 350": 2, "350 to 400": 2, "400 to 450": 3, "450 to 500": 2, "over 500": 4}, "percent_of_heat_by_branch": {"1": 22, "2": 21, "3": 14, "4": 5, "5": 4, "6": 1, "7 to 72": 34}, "modes_that_carry_the_most_heat": [{"branch": 1, "at": "q = (0, 1/7, 1/5)", "equivalent_wavevectors": 4, "frequency_cm-1": 38, "speed_km_per_s": 3.4, "lifetime_ps": 33, "percent_of_heat": 3.2}, {"branch": 3, "at": "q = (0, 0, 1/5)", "equivalent_wavevectors": 2, "frequency_cm-1": 41, "speed_km_per_s": 5.9, "lifetime_ps": 24, "percent_of_heat": 2.9}, {"branch": 2, "at": "q = (1/7, 1/7, 1/5)", "equivalent_wavevectors": 8, "frequency_cm-1": 49, "speed_km_per_s": 3.1, "lifetime_ps": 15, "percent_of_heat": 2.2}, {"branch": 2, "at": "q = (1/7, 0, 1/5)", "equivalent_wavevectors": 4, "frequency_cm-1": 37, "speed_km_per_s": 3.1, "lifetime_ps": 23, "percent_of_heat": 1.9}, {"branch": 3, "at": "q = (1/7, 0, 0)", "equivalent_wavevectors": 2, "frequency_cm-1": 58, "speed_km_per_s": 6.1, "lifetime_ps": 9.1, "percent_of_heat": 1.9}, {"branch": 2, "at": "q = (0, 0, 1/5)", "equivalent_wavevectors": 2, "frequency_cm-1": 24, "speed_km_per_s": 3.6, "lifetime_ps": 38, "percent_of_heat": 1.7}, {"branch": 2, "at": "q = (1/7, 0, 0)", "equivalent_wavevectors": 2, "frequency_cm-1": 34, "speed_km_per_s": 3.6, "lifetime_ps": 22, "percent_of_heat": 1.6}, {"branch": 2, "at": "q = (0, 1/7, 1/5)", "equivalent_wavevectors": 4, "frequency_cm-1": 38, "speed_km_per_s": 3.4, "lifetime_ps": 16, "percent_of_heat": 1.5}], "heat_capacity_weighted_anharmonic_linewidth_percent_of_frequency": 3.4, "cubic_forces_at_classical_thermal_displacements_percent_of_harmonic": 17, "four_phonon_percent_of_heat_carrying_phonons_scattering": 6, "tunnelling_percent_of_conductivity": 14}, "ground_state": {"method": "r²SCAN", "program": "dft", "energy_above_hull_meV_per_atom": 10, "magnetic_order": "none"}, "notes_on_the_results": {"notes": ["The conductivity would be 6% higher without four-phonon scattering, and unchanged in the relaxation-time approximation.", "Our own correction for the longest sound waves, which phono3py's mesh samples poorly, gives 11% of the conductivity.", "Tunnelling isn't calculated again for the mean values without four-phonon scattering, with one isotope of each element and in grains, but is held at 0.73 W/(m K).", "By the fitted force constants, the lowest optical mode at Γ is 81 cm⁻¹, moving the atoms mostly along b, with 88% of its kinetic energy on Hf and 12% on O; and the lowest mode of the waves that double the cell, at q = (0, 0, 1/2), is 46 cm⁻¹, moving the atoms mostly along b, with 85% of its kinetic energy on Hf and 15% on O.", "A separate calculation of its harmonic spectrum, by frozen waves, found no imaginary mode at its own wavevectors.", "The remaining notes are on the crystal's structure and ground state.", "The crystal lies 10 meV per atom above another structure of this formula, a measured one (COD 1528988) in space group P2_1/c."]}, "run_times": {"this_property": ["Drawing of randomly displaced supercells: 1 s on 4 vCPUs (AMD EPYC).", "r²SCAN single point, 62 runs: from 16 s (72 atoms, 2×2×2 k-mesh) to 69 s (120 atoms, 4 k-points) on 16 vCPUs, summing to 34 min.", "r²SCAN DFPT permittivity and Born charges with their ground state (24 atoms, 36 k-points, further k-points of its own for the field's response): 36 s on 16 vCPUs (AMD EPYC).", "phono3py and FourPhonon, phonon Boltzmann transport with three-phonon scattering and randomly sampled four-phonon processes, after a fit of force constants to given forces (24 atoms, 245 three-phonon q-points): 8.5 min on 16 vCPUs (Intel Xeon).", "Together these used 11 vCPU-hours."]}}